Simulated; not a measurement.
{"formula": "FeCoSi2", "space_group": "Cm", "property": "electric field gradients and quadrupole couplings", "method": {"name": "r²SCAN", "program": "dft", "known_error": "In our tests on 74 crystals, none a known magnet or with a U, 83 quadrupole couplings lay typically 10% from the measured ones, but small ones can be far off, and in four salts with nearly degenerate d orbitals Fe's Mössbauer splittings were mostly 1.6 to 3 times too large."}, "notes": ["The gradients are for atoms at rest. Vzz is the tensor's principal value of largest size. A coupling is the size of eQVzz/h, for the isotope's tabulated quadrupole moment Q (Stone, IAEA, INDC(NDS)-0833, 2021). A site's number counts its element's sites in the structure's order.", "The gradients are those of the magnetic state, whose order, uneven filling of the orbitals or slight distortion can give a site a gradient or an asymmetry that the structure's symmetry forbids. Where it makes a site's atoms differ, the largest is given. An NQR line leaves out the hyperfine field of that order, which would split it.", "The remaining notes are on the crystal's structure and ground state.", "r²SCAN puts the magnetic metals Cr, Fe and Co too low in energy beside many of their compounds, so one that has been made can seem unstable, most of all where that element is among its competing phases.", "r²SCAN can give a metal moments that are too large, or that the real one lacks, and can choose the wrong order."], "caution": "Some of these results are doubtful; see the notes after them.", "values": {"sites": {"Fe": {"Vzz_1e21_V_per_m2": -4.18, "asymmetry": 0.11}, "Co": {"Vzz_1e21_V_per_m2": -3.76, "asymmetry": 0.81, "Vzz_axis": "at 17° to its shortest bond (to Si)", "isotope": "59Co", "quadrupole_coupling_size_MHz": 38.2, "highest_NQR_line_MHz": 7.6}, "Si1": {"Vzz_1e21_V_per_m2": -3.13, "asymmetry": 0.11}, "Si2": {"Vzz_1e21_V_per_m2": -3.07, "asymmetry": 0.24}}}, "structure": {"cell": {"a": 8.264, "b": 2.699, "c": 3.936, "beta": 105.35}, "sites": [["Fe", "2a", 0, 0, 0], ["Co", "2a", 0.2339, 0, 0.6085], ["Si", "2a", 0.4937, 0, 0.4899], ["Si", "2a", 0.7382, 0, 0.1138]], "relaxed_in": "r²SCAN", "starting_structure": "a calculated one from the Alexandria database"}, "ground_state": {"method": "r²SCAN", "program": "dft", "energy_above_hull_meV_per_atom": 103, "magnetic_order": "antiferromagnetic"}, "notes_on_the_results": {"notes": ["By Löwdin's projections, Co's d orbitals hold 8.05 electrons, and dxy + dx²−y² − (dxz + dyz)/2 − dz² is −0.08, with z along the axis of Vzz. These counts move charge from anions to cations, so they compare only between sites with like neighbours, and to about 0.03 electron. A positive imbalance makes Vzz more positive, but uneven p orbitals, which aren't counted, often outweigh it.", "At Fe, Si1 and Si2, a coarser mesh of k-points may change the gradient by up to a quarter, or by 0.04 × 10²¹ V/m² where it is small.", "Where the asymmetry is near 1, Vzz's sign and axis say little.", "The remaining notes are on the crystal's structure and ground state.", "The crystal lies 103 meV per atom above another structure of this formula, one from the Materials Project in space group P2_1."]}, "run_times": {"this_property": ["r²SCAN single point with electric field gradients, 2 runs (8 atoms, spin-polarised): 75 s (2,400 k-points) and 2.3 min (5,082 k-points) on 16 vCPUs (AMD EPYC).", "r²SCAN single point (8 atoms, 1,152 k-points, spin-polarised): 42 s on 16 vCPUs (AMD EPYC).", "Together these used 67 vCPU-minutes."]}}